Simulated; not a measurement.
{"formula": "B4C", "space_group": "R-3m", "property": "the gap in a hybrid made for molecules, with unscreened exchange at long range", "method": {"name": "a long-range corrected hybrid, starting from the crystal as relaxed in r²SCAN", "program": "dft", "settings": {"hybrid": "CAM-B3LYP"}, "run_in": "CAM-B3LYP", "as_run": ["The DFT code calculated the crystal as relaxed in r²SCAN, with no atom moved, in CAM-B3LYP, which has 19% exact exchange at short range and 65% at long range, with parameters fitted to molecules."], "in_general": "CAM-B3LYP (Yanai et al., 2004) and LC-ωPBE (Vydrov and Scuseria, 2006) lack a crystal's screening. Spin–orbit coupling and zero-point motion are left out. Allowing for those, in our tests CAM-B3LYP's gaps were 1 to 3 eV too wide in semiconductors and main-group oxides, and LC-ωPBE's 4 to 5, reaching 5 and 7 with partly filled d shells. CAM-B3LYP was within about 1 eV in alkali halides and alkaline-earth fluorides. The DFT code gives the levels and the moments. Our own scripts find the band edges, taking levels between the k-mesh's points from a like hybrid of shorter range.", "caveats": ["This is the ideal B₁₂(CCC) structure that was first published. Real boron carbide has mostly B₁₁C icosahedra and C–B–C chains, and a model of that is calculated apart."]}, "notes": ["The DFT code calculated the crystal as relaxed in r²SCAN, with no atom moved, in CAM-B3LYP, which has 19% exact exchange at short range and 65% at long range, with parameters fitted to molecules."], "structure": {"cell": {"a": 5.632, "c": 12.076}, "sites": [["B", "18h", 0.1079, 0.8921, 0.3861], ["B", "18h", 0.166, 0.834, 0.1404], ["C", "3a", 0, 0, 0], ["C", "6c", 0, 0, 0.1098]], "relaxed_in": "r²SCAN", "starting_structure": "a calculated one from the Materials Project"}, "values": {"band_gap_by_CAM-B3LYP_in_eV": 5.47}, "notes_on_the_results": {"notes": ["Band gap (CAM-B3LYP): 5.47 eV, indirect, from the zone-boundary point k = (0, 0, 1.5) to the zone-boundary point k = (0.5, 0, 0.5). The least direct gap is 5.52 eV, at the zone-boundary point k = (0.5, 0, 0.5). r²SCAN's own gap is 1.79 eV, from a point near k = (0.33, 0, 0.29) to a point near k = (0.54, 0, 0.17), and its least direct gap is 1.83 eV. Here k is in the reciprocal axes of the conventional cell."]}, "run_times": {"this_calculation": ["CAM-B3LYP single point (15 atoms, 80 k-points): 17 s on 16 vCPUs (Intel Xeon).", "The DFT code, double-range-separated hybrid single point with band energies (15 atoms, 80 k-points, bands at 5 k-points): 2.4 min on 16 vCPUs (Intel Xeon).", "Together these used 43 vCPU-minutes."]}}